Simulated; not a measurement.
{"formula": "Ir3Ga7", "space_group": "Im-3m", "property": "plasma frequency and Fermi velocity", "method": {"name": "r²SCAN", "program": "The DFT code and BoltzTraP2 26.3.1", "known_error": "In our tests on 28 metals, its plasma frequencies missed the measured ones by 13% in the median and were mostly too high, most of all in the magnets Fe and FeSn, at 1.7 and 2.6 times the measured."}, "notes": ["BoltzTraP2 interpolated the bands from 72 irreducible k-points. The sums over the Fermi surface are at 300 K, without spin–orbit coupling. The plasma frequency is Drude's, unscreened. All electrons are taken to have one mean free path λ, which isn't calculated. Correlations that make electrons heavier are left out."], "values": {"plasma_frequency_eV": 3.22, "rms_fermi_velocity_1e5_m_per_s": 4.54, "resistivity_times_mean_free_path_1e-16_ohm_m2": 22.9}, "structure": {"cell": {"a": 8.768}, "sites": [["Ir", "12e", 0.3423, 0, 0], ["Ga", "12d", 0.25, 0, 0.5], ["Ga", "16f", 0.1552, 0.1552, 0.1552]], "relaxed_in": "r²SCAN", "starting_structure": "a calculated one from the Alexandria database"}, "ground_state": {"method": "r²SCAN", "program": "dft", "energy_above_hull_meV_per_atom": 88, "magnetic_order": "none"}, "notes_on_the_results": {"notes": ["On their own k-mesh, these sums have 0.32 states per eV and atom at the Fermi level."]}, "run_times": {"this_property": ["r²SCAN single point with band energies, 5 runs (20 atoms, 6×6×6 k-mesh): from 13 s (bands at 16 k-points) to 67 s (bands at 320 k-points) on 16 vCPUs (Intel Xeon), summing to 3.0 min.", "BoltzTraP2, band interpolation and Boltzmann transport, 3 runs (20 atoms): from 4 s (8 bands, 16 irreducible k-points) to 5 s (9 bands, 72 irreducible k-points) on 4 vCPUs (Intel Xeon), summing to 13 s.", "Together these used 50 vCPU-minutes."]}}